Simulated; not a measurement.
{"formula": "CaSeO4", "space_group": "Cmce", "property": "surface energy and band edges", "of": {"face": "(1 1 0)", "termination": "O, with O at 0.51 Å and CaSe at 1.12 Å beneath it as cut"}, "method": {"name": "r²SCAN on a slab, with HSE06 for the band edges that are marked so", "program": "dft", "known_error": "In our tests on ten faces, ionisation energies were on average 0.4 eV off in HSE06 and 0.8 in r²SCAN, and up to 1.1 and 1.7 too low (MgO), and seven faces' affinities 0.3 and 0.4 eV off on average, and up to 0.9 and 1.2; the surface energy is untested."}, "notes": ["The band edges are the crystal's own, and leave out the face's states in the gap.", "The cut isn't flat, but goes round some atoms.", "The cut breaks 11.7 Ca–O (2.37 to 2.43 Å) bonds per nm², for the two new faces together.", "The slab is bare and stoichiometric. A learned potential (PET-OMat) chose its cut and starting positions, from which r²SCAN relaxed it, with its middle held. A reconstruction may have been missed.", "The remaining notes are on the crystal's structure and ground state.", "The gap in r²SCAN is typically 20 to 30% too narrow, by our tests."], "structure": {"cell": {"a": 7.204, "b": 14.414, "c": 6.376}, "sites": [["Ca", "8f", 0, 0.1247, 0.1204], ["Se", "8f", 0, 0.1233, 0.6165], ["O", "8f", 0, 0.0389, 0.7899], ["O", "8f", 0, 0.2184, 0.759], ["O", "16g", 0.1786, 0.1192, 0.4563]], "relaxed_in": "r²SCAN", "starting_structure": "a calculated one from the Materials Project", "slab": {"atoms": 72, "thickness_A": 19.3, "surface_cell": {"a": 6.38, "b": 8.06, "gamma": 90.0}}}, "values": {"surface_energy_J_per_m2": 0.52, "ionisation_energy_eV": 8.26, "electron_affinity_eV": 3.7, "ionisation_energy_hse06_eV": 9.16, "electron_affinity_hse06_eV": 3.28, "gap_at_face_eV": 4.29, "filled_surface_states_above_valence_top_eV": 0.26, "tensile_surface_stress_averaged_over_directions_N_per_m": 1.0, "outer_atoms_move_out_from_slab_middle_A": {"O": 0.03}}, "ground_state": {"method": "r²SCAN", "program": "dft", "energy_above_hull_meV_per_atom": 0, "magnetic_order": "none"}, "notes_on_the_results": {"notes": ["Another cut of this face gives 0.49 J/m²."]}, "run_times": {"this_property": ["The learned potential PET-OMat, first guess at the structure, which DFT may not use (24 atoms): 10 s on 4 vCPUs (AMD EPYC).", "The learned potential PET-OMat, screening and relaxations of candidate slabs, 3 runs (at most 128 atoms): from 2.2 min (1 face) to 14 min (14 faces) on 16 vCPUs, summing to 20 min.", "r²SCAN relaxation in a fixed cell, 8 runs (cell with vacuum): from 7 s (48 atoms, 9 k-points, 5 steps) to 57 s (72 atoms, 6 k-points, 6 steps) on 16 vCPUs, summing to 3.4 min.", "r²SCAN single point, 9 runs (cell with vacuum): from 8 s (48 atoms, 12 k-points) to 68 s (120 atoms, 8 k-points) on 16 vCPUs, summing to 4.1 min.", "r²SCAN single point, 6 runs: from 12 s (24 atoms, 48 k-points) to 52 s (72 atoms, 2 k-points, cell with vacuum) on 4 vCPUs, summing to 3.0 min.", "r²SCAN single point with band energies, 4 runs (cell with vacuum): from 51 s (72 atoms, 12 k-points, bands at 16 k-points) to 2.2 min (120 atoms, 8 k-points, bands at 14 k-points) on 16 vCPUs, summing to 5.0 min.", "r²SCAN single point with band energies, 2 runs (24 atoms, bands at 1 k-point): 15 s (3×3×3 k-mesh) and 18 s (32 k-points) on 4 vCPUs (Intel Xeon).", "HSE06 single point with band energies (24 atoms, 3×3×3 k-mesh, bands at 4 k-points): 30 s on 16 vCPUs (Intel Xeon).", "HSE06 single point, 4 runs (cell with vacuum): from 31 s to 46 s (both of those: 48 atoms, 4 k-points) on 16 vCPUs (AMD EPYC), summing to 2.5 min.", "Together these used 9.7 vCPU-hours.", "These runs were for 4 cuts of its faces together."]}}